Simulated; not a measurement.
{"formula": "Mg13Ga3", "space_group": "Amm2", "property": "optical response and colour of a metal", "method": {"name": "r²SCAN", "program": "dft", "known_error": "In our tests on 21 metals, its reflectance near 633 nm missed the measured one by 4 percentage points in the median, but by 19 to 28 in copper, TiN and AuAl₂, and in an earlier test by 38 in VN."}, "notes": ["The spectrum is that of independent particles, without local fields or spin–orbit coupling. The free electrons' damping isn't calculated, but taken as 0.1 eV. The transitions between bands are smeared by 0.1 eV, and their lifetimes, which would smooth peaks and dips, are left out.", "A reflectance is a flat surface's at normal incidence, and the colour is that of its mirror reflection in daylight. They and ε are means over polarisations. The film is free-standing and has that mean ε, and the sunlight is AM1.5G. The sphere is far smaller than the wavelength, and a value for a range is a mean over photon energy.", "The lowest plasmon is taken as the first energy at which ε₁ rises through zero with an ε₂ under 2, or under 5 if that zero is sharp. The strongest peak of energy loss can lie far higher. Over 8 eV ε₁ often grazes zero, so the plasmon can be many eV wide, and another zero could have counted. Its energy hasn't been tested against measurement."], "values": {"unscreened_plasma_energy_of_free_electrons_eV": 4.5, "least_unscreened_plasma_energy_over_polarisations_eV": 4.33, "polarisation_of_plasmon_and_onset": "none, as they are those of the mean ε", "lowest_plasmon_eV": 11.8, "interband_onset_eV": null, "reflectance_percent": {"450 nm": 86, "550 nm": 86, "633 nm": 86, "650 nm": 86}, "permittivity_at_633_nm": {"ε1": -33, "ε2": 17}, "interband_ε2": {"0.5 eV": 220, "0.75 eV": 118, "1 eV": 84, "1.25 eV": 55, "1.5 eV": 36, "2 eV": 16, "3 eV": 4.6, "5 eV": 0.94}, "plasmonic_quality_−ε1/ε2_at_633_nm": 2.0, "colour_CIELAB": {"L*": 94, "a*": 0, "b*": 0, "C*": 0}, "sunlight_absorbed_by_an_opaque_piece_percent": 14, "daylight_through_a_10_nm_film_percent": 18, "width_of_hyperbolic_range_eV": 0.0, "absorption_of_a_small_sphere_in_water_um2_per_um3": {"400 to 700 nm": 5.9, "700 to 1350 nm": 1.5}, "mean_interband_ε2_from_800_to_2500_nm": 91}, "structure": {"cell": {"a": 6.37, "b": 9.749, "c": 10.97}, "sites": [["Mg", "2a", 0, 0, 0], ["Mg", "2a", 0, 0, 0.4931], ["Mg", "2b", 0.5, 0, 0.0145], ["Mg", "4c", 0.2577, 0, 0.7638], ["Mg", "4d", 0, 0.2434, 0.3298], ["Mg", "4e", 0.5, 0.1937, 0.338], ["Mg", "8f", 0.2512, 0.2447, 0.5855], ["Ga", "2b", 0.5, 0, 0.5422], ["Ga", "4c", 0.2119, 0, 0.2298]], "relaxed_in": "r²SCAN", "starting_structure": "a calculated one from the Alexandria database"}, "ground_state": {"method": "r²SCAN", "program": "dft", "energy_above_hull_meV_per_atom": 60, "magnetic_order": "none"}, "notes_on_the_results": {"notes": ["The free electrons' plasma energy is 4.50 eV (4.3 along a, 4.6 along b and 4.6 along c). With the transitions between bands, the lowest plasmon lies at 11.80 eV, where the mean ε₁ rises through zero and ε₂, with the free electrons' part, is 0.08.", "The mean ε₂ of the transitions between bands is already over 1 at 0.3 eV, the lowest energy that is looked at, so no onset is given. A clear window, in which it stays under 1 just above the plasmon, is looked for only where the plasmon lies under 5 eV.", "At 633 nm, depending on the polarisation, it reflects 86% along a, 87% along b and 85% along c, a contrast of 2 points.", "The absorption of a small sphere of it in water has no strong, clear peak between 0.5 and 5 eV, but rises to 199 μm² per μm³ by 5 eV. The sphere's plasmon needs ε₁ near −3.5 and a small ε₂."]}, "run_times": {"this_property": ["r²SCAN single point with independent-particle optics (16 atoms, 180 k-points, 45-point k-mesh for the optics, 183 bands, k·p interpolation between the k-points): 92 s on 4 vCPUs (AMD EPYC)."]}}